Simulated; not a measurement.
{"series": "Binding of Cl⁻, to give Sb(III) with n × chloride, at a net charge of +3 − n", "what_changes": "the number of ligands, n", "about": "These values are gathered from the members' own records, and the series may have further members that aren't given here. A pair of members is compared in the methods that have both. The methods disagree on it if two put it in opposite orders, each by more than any stated margin, and it's otherwise too close to tell if one is within that margin. Signs are counted likewise. A percentage is null where the mean size is within the margin. Agreement between methods doesn't show that they're right.", "quantities": [{"quantity": "log₁₀ K of binding, with 12 outer waters", "methods_and_checks": ["Single points in def2-TZVPD and SMD water, with any CCSD(T) in a local approximation (DLPNO) and near its basis limit, on B3LYP-D4's structures and vibrations of the lowest forms that a learned potential proposed, at 25 °C. Any CCSD(T) has ωB97M-V's outer waters. All methods share their arrangements, which scatter by about 6 kJ/mol a solute, so small differences between members may be chance. Against 553 binding constants that were measured, or follow from measured constants, ωB97M-V's values with 12 outer waters were 2.5 powers of ten off on average (50% of their mean size), with a mean error of +1.8. The other methods' average misses were: PBE0-D3(BJ) 3.3, r²SCAN-D4 2.9, CCSD(T) 2.5 (on 131). Between like-charged cases that differ only in the ion or the ligand, the 2741 changes were off by 67% of their measured mean size, and 92% of the 1754 of a power of ten or more had the right sign. Within one oxidation state, the 2708 changes were off by 67% of their measured mean size, and 92% of the 1736 of a power of ten or more had the right sign. The check of ωB97M-V, whose marks were 2 powers of ten, 50% and 85%, was missed."], "members": [{"member": "n = 4", "note": "[SbCl₃(H₂O)] + Cl⁻ ⇌ [SbCl₄(H₂O)]⁻.", "ωB97M-V": 0.2, "PBE0-D3(BJ)": 0.2, "r²SCAN-D4": 0.1, "CCSD(T)": 0.5}, {"member": "n = 5", "note": "[SbCl₄(H₂O)]⁻ + Cl⁻ ⇌ [SbCl₅]²⁻ + H₂O.", "ωB97M-V": -2.5, "PBE0-D3(BJ)": -1.5, "r²SCAN-D4": -2.1, "CCSD(T)": -1.7}], "agreement": {"margin": 0.5, "all methods": {"on_each_member's_sign": {"agree": 1, "disagree": 0, "too_close_to_tell": 1}, "on_each_pair's_order": {"agree": 1, "disagree": 0}}, "PBE0-D3(BJ) against ωB97M-V": {"on_each_member's_sign": {"agree": 1, "disagree": 0, "too_close_to_tell": 1}, "on_each_pair's_order": {"agree": 1, "disagree": 0}, "mean_difference": 0.5, "mean_absolute_difference_as_percent_of_the_mean_size": 37.0, "mean_absolute_difference_in_changes_between_members_as_percent_of_their_mean_size": 37.0}, "r²SCAN-D4 against ωB97M-V": {"on_each_member's_sign": {"agree": 1, "disagree": 0, "too_close_to_tell": 1}, "on_each_pair's_order": {"agree": 1, "disagree": 0}, "mean_difference": 0.15, "mean_absolute_difference_as_percent_of_the_mean_size": 18.5, "mean_absolute_difference_in_changes_between_members_as_percent_of_their_mean_size": 18.5}, "CCSD(T) against ωB97M-V": {"on_each_member's_sign": {"agree": 1, "disagree": 0, "too_close_to_tell": 1}, "on_each_pair's_order": {"agree": 1, "disagree": 0}, "mean_difference": 0.55, "mean_absolute_difference_as_percent_of_the_mean_size": 40.7, "mean_absolute_difference_in_changes_between_members_as_percent_of_their_mean_size": 18.5}}}, {"quantity": "log₁₀ K of binding, with no outer waters", "methods_and_checks": ["Single points in def2-TZVPD and SMD water, with any CCSD(T) in a local approximation (DLPNO) and near its basis limit, on B3LYP-D4's structures and vibrations of the lowest forms that a learned potential proposed, at 25 °C. Each species' form was chosen by ωB97M-V, allowing for outer waters, and so needn't be its lowest without them, or in another method. Against 553 binding constants that were measured, or follow from measured constants, ωB97M-V's values with no outer waters were 9.3 powers of ten off on average (185% of their mean size), with a mean error of +9.3. The other methods' average misses were: PBE0-D3(BJ) 10.0, r²SCAN-D4 10.1, LC-ωPBE-D3(BJ) 10.4, CCSD(T) 9.1 (on 188). Between like-charged cases that differ only in the ion or the ligand, the 2741 changes were off by 121% of their measured mean size, and 93% of the 1754 of a power of ten or more had the right sign. Within one oxidation state, the 2708 changes were off by 120% of their measured mean size, and 93% of the 1736 of a power of ten or more had the right sign. The check of ωB97M-V, whose marks were 2 powers of ten, 50% and 85%, was missed."], "members": [{"member": "n = 4", "note": "[SbCl₃(H₂O)] + Cl⁻ ⇌ [SbCl₄(H₂O)]⁻.", "ωB97M-V": 3.9, "PBE0-D3(BJ)": 5.3, "r²SCAN-D4": 5.8, "LC-ωPBE-D3(BJ)": 3.5, "CCSD(T)": 4.3}, {"member": "n = 5", "note": "[SbCl₄(H₂O)]⁻ + Cl⁻ ⇌ [SbCl₅]²⁻ + H₂O.", "ωB97M-V": 2.9, "PBE0-D3(BJ)": 3.9, "r²SCAN-D4": 4.0, "LC-ωPBE-D3(BJ)": 2.8, "CCSD(T)": 3.8}], "agreement": {"margin": 0.5, "all methods": {"on_each_member's_sign": {"agree": 2, "disagree": 0}, "on_each_pair's_order": {"agree": 0, "disagree": 0, "too_close_to_tell": 1}}, "PBE0-D3(BJ) against ωB97M-V": {"on_each_member's_sign": {"agree": 2, "disagree": 0}, "on_each_pair's_order": {"agree": 1, "disagree": 0}, "mean_difference": 1.2, "mean_absolute_difference_as_percent_of_the_mean_size": 35.3, "mean_absolute_difference_in_changes_between_members_as_percent_of_their_mean_size": 40.0}, "r²SCAN-D4 against ωB97M-V": {"on_each_member's_sign": {"agree": 2, "disagree": 0}, "on_each_pair's_order": {"agree": 1, "disagree": 0}, "mean_difference": 1.5, "mean_absolute_difference_as_percent_of_the_mean_size": 44.1, "mean_absolute_difference_in_changes_between_members_as_percent_of_their_mean_size": 80.0}, "LC-ωPBE-D3(BJ) against ωB97M-V": {"on_each_member's_sign": {"agree": 2, "disagree": 0}, "on_each_pair's_order": {"agree": 1, "disagree": 0}, "mean_difference": -0.25, "mean_absolute_difference_as_percent_of_the_mean_size": 7.4, "mean_absolute_difference_in_changes_between_members_as_percent_of_their_mean_size": 30.0}, "CCSD(T) against ωB97M-V": {"on_each_member's_sign": {"agree": 2, "disagree": 0}, "on_each_pair's_order": {"agree": 0, "disagree": 0, "too_close_to_tell": 1}, "mean_difference": 0.65, "mean_absolute_difference_as_percent_of_the_mean_size": 19.1, "mean_absolute_difference_in_changes_between_members_as_percent_of_their_mean_size": 50.0}}}, {"quantity": "the product's shortest bond from the centre to that ligand, in Å", "methods_and_checks": ["B3LYP-D4 in C-PCM water, with no outer waters. Each species' form was chosen by ωB97M-V, allowing for outer waters, and so needn't be its lowest without them, or in another method."], "members": [{"member": "n = 4", "note": "In [SbCl₄(H₂O)]⁻.", "B3LYP-D4": 2.447}, {"member": "n = 5", "note": "In [SbCl₅]²⁻.", "B3LYP-D4": 2.462}]}]}